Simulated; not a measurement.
{"formula": "K2PaUSe4", "space_group": "P2/m", "property": "altermagnetism and spin splitting", "method": {"name": "r²SCAN+rVV10", "program": "dft", "known_error": "Its classing of a given order agreed with a second analysis for all 137 antiferromagnets in our tests, so it is as sure as the calculated order and structure."}, "notes": ["These values belong to the calculated collinear order, which may well not be the real one, and another order would have others.", "The values leave out spin–orbit coupling.", "The remaining notes are on the crystal's structure and ground state.", "Few compounds of Pa have been made, so a missing competing phase is likelier than usual.", "A partly filled 5f shell has several states in r²SCAN, and a calculation can end in one that is up to 0.1 eV per atom above the lowest, with another gap and another ranking of the magnetic orders.", "The moments on protactinium and uranium are the spins alone, without the orbital moment, which opposes the spin and is usually as large or larger. The real moments on protactinium and uranium, and their order, may be quite different, or they may vanish.", "r²SCAN puts the filled 5f levels of protactinium and uranium too high and the empty ones too low, which can close a gap.", "r²SCAN+rVV10 can give a metal moments that are too large, or that the real one lacks, and can choose the wrong order."], "caution": "The crystal's structure or ground state is in some doubt; see the notes after the results.", "values": {"is_altermagnet": false, "largest_spin_moment_within_a_sphere_μB": 2.65}, "structure": {"cell": {"a": 7.284, "b": 4.159, "c": 8.077, "beta": 107.07}, "sites": [["K", "1a", 0, 0, 0], ["K", "1e", 0.5, 0.5, 0], ["Pa", "1f", 0, 0.5, 0.5], ["U", "1g", 0.5, 0, 0.5], ["Se", "2m", 0.237, 0, 0.7161], ["Se", "2n", 0.2572, 0.5, 0.2838]], "relaxed_in": "r²SCAN+rVV10", "starting_structure": "a calculated one from the Alexandria database"}, "ground_state": {"method": "r²SCAN+rVV10", "program": "dft", "energy_above_hull_meV_per_atom": 14, "magnetic_order": "antiferromagnetic", "kind_of_order_is_decided_in_this_method": false}, "notes_on_the_results": {"notes": ["In the calculated order, spins are parallel out to 7.28 Å, and opposed in all of the Pa–Pa pairs at 8.08 Å and in all of the U–U pairs at 8.08 Å. The real crystal's pattern can be another.", "It isn't an altermagnet, since a translation takes one spin's atoms to the other's, which makes the two spins' bands the same at every k-point. None of the orders that were searched is one.", "The remaining notes are on the crystal's structure and ground state.", "The magnetic order is undecided, since the lowest states are too close to rank with confidence."]}}